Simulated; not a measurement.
{"formula": "La3NiRh", "space_group": "C2/m", "property": "Bader charges", "method": {"name": "r²SCAN, with Bader's analysis of the density", "program": "our DFT code", "known_error": "In our tests on over 100 crystals, our DFT code's and VASP's mean charges of an element differed by 0.01 e in the median, and by about 0.3 e at most, in perchlorates, where our DFT code's match a calculation with all the electrons."}, "notes": ["Sites are numbered by element in the order of the structure's list, and are given only where an element's atoms differ by 0.05 e or more.", "A Bader charge is not an oxidation state: in a salt it's usually smaller, and in an alloy it also counts how the atoms share the space.", "Our own script averages the atoms' charges, and gives any maximum of the density on a bond between two like atoms of a non-metal or metalloid to those atoms.", "Electrons between the atoms, as in an electride, count as an atom's unless the density has a maximum there."], "values": {"mean_charges_e": {"La": 1.01, "Ni": -1.32, "Rh": -1.72}, "charges_of_unlike_sites_e": {"La1": 0.95, "La2": 1.02, "La3": 1.06}, "mean_basin_volumes_Å3": {"La": 29.2, "Ni": 24.9, "Rh": 30.3}}, "structure": {"cell": {"a": 13.38, "b": 4.032, "c": 10.763, "beta": 100.28}, "sites": [["La", "4i", 0.1114, 0, 0.2417], ["La", "4i", 0.1286, 0, 0.588], ["La", "4i", 0.3665, 0, 0.0962], ["Ni", "4i", 0.4856, 0, 0.6152], ["Rh", "4i", 0.2604, 0, 0.8305]], "relaxed_in": "r²SCAN", "starting_structure": "a calculated one from the Alexandria database"}, "ground_state": {"method": "r²SCAN", "program": "our DFT code", "energy_above_hull_meV_per_atom": 50, "magnetic_order": "none"}, "run_times": {"this_property": ["Our DFT code, r²SCAN single point with Bader charges (10 atoms, 400 k-points): 27 s on 16 vCPUs (AMD EPYC)."]}}